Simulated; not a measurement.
{"kind": "a ferroelectric domain wall in a random alloy", "material": "Hf₀.₈₈₉Y₀.₀₅₆Nb₀.₀₅₆O₂", "phase": "the polar orthorhombic phase (Pca2₁), with its long axis a, its polar and spacer layers of oxygen stacked along b, and its polar axis c. Its non-polar parent is taken as the cubic fluorite", "condition": "on its own relaxed lattice", "wall": "180° wall on (010), with the tetragonal pattern kept and the polar layers in register", "domains": "B is A under the operation (−a,b,−c) about a cation's site of the cubic fluorite. The tetragonal pattern is the oxygen columns' alternating shift along a.", "route": "As the wall moves, each oxygen stays within its own tetrahedron of cations.", "method": "Plane-wave PAW DFT at 0 K, with no applied field and no zero-point energy, in the DFT code, whose builds are named with the runs below. The main method is r²SCAN+rVV10, on whose forces the structures were relaxed. The periodic cell has 216 sites and two walls, and is 45 Å long. It holds one random arrangement (number 1), with the guests spread evenly over the planes, and its lattice is the single domain's, relaxed in the host's shape. The wall's energy is the mean of four walls, from two cells in which the domains have changed places, so that the alloy's local preference for either domain cancels. One wall was then put at four places, 5.0 Å apart, which climbing elastic bands join. The learned potential PET-MAD proposed starts and steps. It relaxed 6 shaken copies of each single domain, 11 of each place of the wall and several starting paths for each band, and DFT tried the lowest. A copy of a single domain in which a row had reversed wasn't counted, though in a rich alloy one can be lower. The values in r²SCAN, PBEsol, LDA and HSE06 are single points on the main method's structures, stretched as each one's lattice of the pure host is, which tend to agree better than separate relaxations would. At this wall the LDA can favour the form halfway through a step, where it usually has no point. So its barriers, which count from a band's ends, can lie far under its highest climbs, as they did by 21 to 69% in three alloys that are rich in Zr. In a rich alloy the pure host's stretch leaves the other methods under stress. The DFT code's energies are on a shifted 2×2×1 k-mesh, at a cutoff of 540 eV (510 in HSE06). Its search for lower electronic states was on for each of those points, which were closed shells, without spin. A band has a well, so the mean is of the highest climbs between images, which only the main method has.", "numerical_checks": "One arrangement in a small cell is only a sample. Along one series of AlScN the wall's energy strayed from a smooth trend by up to about 20%. Barriers hold only for the cell that is named, since in AlN eight lone defects' effects on one changed by 100% of their mean size, on average, in a cell of twice the area.", "series": ["The 180° wall on (010), with the tetragonal pattern kept and the polar layers in register, moving so that each oxygen stays within its own tetrahedron of cations, in HfO₂ alloyed with Y and Nb in the ratio 1:1, in arrangement 1, changing the share of its Hf that is replaced", "The 180° wall on (010), with the tetragonal pattern kept and the polar layers in register, moving so that each oxygen stays within its own tetrahedron of cations, in HfO₂ with about 12% of its Hf replaced, in arrangement 1, changing the guests"], "lab_check": "No measured wall energy, barrier or binding energy was found for HfO₂ or ZrO₂, so these values are unchecked. Of the first twelve 180° walls calculated in Hf₀.₅Zr₀.₅O₂, the main method's lowest is the one that is locally Pbca, which is the one that has been imaged (PMC8814215). That is a weak test, since earlier calculations agree. A preprint's line scans find more La at two of HfO₂'s walls than in the domains (arXiv:2603.15041), and our mark, set beforehand, was that La paired with a vacancy binds by over 0.05 eV at more than half of the walls. It does so at four of the six that were calculated, one of them by only 0.07 eV, and the other two give no binding, since the vacancy hops. That too is weak, as it tests only a sign, and our rule for telling a hop was settled after those runs.", "doubts": ["Some of these results are doubtful; see the notes after them."], "wall_energy_mJ_per_m2": {"r²SCAN+rVV10": 355, "r²SCAN": 313, "PBEsol": 330, "LDA": 392, "HSE06": 289}, "mean_barrier_of_the_three_steps_in_both_directions_mJ_per_m2": {"r²SCAN+rVV10": 87}, "agreement": "The methods agree on the sign of the wall's energy, and span 26% of the largest value. Only r²SCAN+rVV10 gave the mean barrier to one step of the wall.", "frame": "The wall lies in the xy plane, with the domain A above it and B below, and a step moves it upwards, so that B grows. From the non-polar parent, A's cations are shifted against its anions towards +x, and B's towards −x, and at a 90° wall both towards +z as well. A row is a line of atoms along x.", "steps": [{"band": 1, "cations_beside_the_oxygens_that_move": {"Hf": 8}, "barrier_upwards_and_downwards_eV": {"r²SCAN+rVV10": [0.227, 0.396], "r²SCAN": [0.224, 0.395], "PBEsol": [0.2, 0.367], "LDA": [0.19, 0.343], "HSE06": [0.195, 0.382]}}, {"band": 2, "cations_beside_the_oxygens_that_move": {"Hf": 7, "Nb": 1}, "barrier_upwards_and_downwards_eV": {"r²SCAN+rVV10": [0.441, 0.335], "r²SCAN": [0.425, 0.346], "PBEsol": [0.422, 0.312], "LDA": [0.443, 0.293], "HSE06": [0.401, 0.344]}}, {"band": 3, "cations_beside_the_oxygens_that_move": {"Hf": 7, "Y": 1}, "top_over_its_first_and_last_end_eV": {"r²SCAN+rVV10": [0.003, 0.097], "r²SCAN": [0.007, 0.07], "PBEsol": [0.002, 0.095], "LDA": [-0.01, 0.132], "HSE06": [-0.001, 0.029]}, "highest_climb_between_its_images_upwards_and_downwards_eV": {"r²SCAN+rVV10": [0.14, 0.18]}}], "in_r²SCAN+rVV10": {"lattice_Å": {"a": 5.24, "b": 5.03, "c": 5.054}, "shift_between_the_domains_as_a_share_of_the_pure_host's": 0.996, "wall's_area_in_the_cell_Å2": 53.0, "pure_host's_wall_energy_mJ_per_m2": 420, "bonds_and_charges": {"about": "An ion's neighbours are the counter-ions within 1.27 times the mean of its three shortest bonds.", "in_a_single_domain": {"O": {"least_and_most_Bader_charge": [-1.38, -1.25]}, "Hf": {"ions_by_number_of_neighbours": {"7": 64}, "shortest_mean_longest_bond_Å": [1.971, 2.146, 2.333], "least_and_most_Bader_charge": [2.72, 2.74]}, "Y": {"ions_by_number_of_neighbours": {"7": 4}, "shortest_mean_longest_bond_Å": [2.161, 2.27, 2.363], "least_and_most_Bader_charge": [2.25, 2.26]}, "Nb": {"ions_by_number_of_neighbours": {"7": 4}, "shortest_mean_longest_bond_Å": [1.9, 2.071, 2.239], "least_and_most_Bader_charge": [2.88, 2.88]}}, "within_2.9_Å_of_the_walls": {"O": {"least_and_most_Bader_charge": [-1.38, -1.22]}, "Hf": {"ions_by_number_of_neighbours": {"6": 3, "7": 12}, "shortest_mean_longest_bond_Å": [1.969, 2.152, 2.512], "least_and_most_Bader_charge": [2.71, 2.74]}, "Nb": {"ions_by_number_of_neighbours": {"6": 1}, "shortest_mean_longest_bond_Å": [1.896, 2.01, 2.154], "least_and_most_Bader_charge": [2.88, 2.88]}}}}, "gap_on_the_k-mesh,_which_misses_Γ,_in_a_single_domain_and_with_the_walls_eV": {"r²SCAN+rVV10": [3.26, 3.48], "HSE06": [4.26, 4.53]}, "structure_in_r²SCAN+rVV10": {"about": "The atoms within 2.9 Å of the plane where the domains were joined, in Å.", "cell": [[5.054, 5.24, 0.0], [-5.054, 5.24, 0.0], [0.284, -0.403, 45.518]], "atoms": ["O 1.688 1.850 -2.799", "O -0.863 6.057 -2.752", "O 1.818 4.501 -2.204", "O 4.338 3.371 -2.201", "O 1.684 7.088 -2.776", "O -0.856 0.810 -2.723", "O -3.227 4.529 -2.199", "O -0.698 3.378 -2.231", "Hf 0.091 -0.103 -1.209", "Hf 2.634 2.692 -1.229", "Hf 0.094 5.137 -1.245", "Hf -2.395 2.720 -1.258", "O 1.219 1.118 0.060", "O -1.317 6.716 0.089", "O 1.320 3.657 0.025", "O 3.839 4.159 0.086", "O 1.210 6.376 0.046", "O -1.310 1.477 0.043", "O -3.722 3.660 0.017", "O -1.204 4.172 0.025", "Hf -0.047 2.689 1.217", "Hf -2.581 5.130 1.212", "Hf -0.006 7.916 1.187", "Hf 2.446 5.177 1.191", "O 0.890 1.854 2.849", "O -1.764 5.967 2.891", "O 0.735 4.502 2.222", "O 3.251 3.262 2.353", "O 0.832 7.058 2.808", "O -1.668 0.729 2.805", "O -4.315 4.475 2.251", "O -1.763 3.337 2.266"]}, "notes_on_the_results": {"doubts": ["Band 3 passes a form that lies at least 80 meV below both its ends (45% of its height), which the values leave out."]}, "run_times": ["r²SCAN+rVV10 relaxation of the unit cell, with starts or steps proposed by the learned potential PET-MAD, and its Berry phases (12 atoms): 73 s on 8 vCPUs (AMD EPYC).", "r²SCAN+rVV10 relaxations and elastic bands of a clean wall in the DFT code, with starts or steps proposed by the learned potential PET-MAD (108 atoms): 2,751 s on 8 vCPUs (AMD EPYC).", "r²SCAN+rVV10 single points, with a search for lower electronic states (108 atoms): 905 s on 8 vCPUs (AMD EPYC).", "r²SCAN+rVV10 relaxations of the alloy's two single domains, in the DFT code, with starts or steps proposed by the learned potential PET-MAD (216 atoms): 1,509 s on 16 vCPUs (Intel Xeon).", "r²SCAN+rVV10 relaxations of the alloy with the wall at one place, in the DFT code, with starts or steps proposed by the learned potential PET-MAD, 5 runs (216 atoms): 378 to 585 s each on 16 vCPUs (AMD EPYC, Intel Xeon).", "r²SCAN+rVV10 elastic bands of one step of the wall, in the DFT code, with starts or steps proposed by the learned potential PET-MAD, 3 runs (216 atoms): 2,222 to 2,809 s each on 16 vCPUs (AMD EPYC, Intel Xeon).", "r²SCAN+rVV10 single points, with a search for lower electronic states (216 atoms): 3,698 s on 16 vCPUs (Intel Xeon).", "r²SCAN relaxation of the unit cell, with starts or steps proposed by the learned potential PET-MAD, and its Berry phases (12 atoms): 61 s on 8 vCPUs (AMD EPYC).", "r²SCAN single points, with a search for lower electronic states (216 atoms): 13,875 s on 16 vCPUs (Intel Xeon).", "PBEsol relaxation of the unit cell, with starts or steps proposed by the learned potential PET-MAD, and its Berry phases (12 atoms): 63 s on 8 vCPUs (AMD EPYC).", "PBEsol single points, with a search for lower electronic states (216 atoms): 1,728 s on 16 vCPUs (Intel Xeon).", "LDA relaxation of the unit cell, with starts or steps proposed by the learned potential PET-MAD, and its Berry phases (12 atoms): 55 s on 8 vCPUs (AMD EPYC).", "LDA single points, with a search for lower electronic states (216 atoms): 1,419 s on 16 vCPUs (Intel Xeon).", "HSE06 relaxation of the unit cell, with starts or steps proposed by the learned potential PET-MAD (12 atoms): 63 s on 8 vCPUs (AMD EPYC).", "HSE06 single points, with a search for lower electronic states (216 atoms): 328 s on one H100."]}